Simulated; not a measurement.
{"formula": "La2S3", "space_group": "Pnma", "property": "the elastic constants, and the bulk, shear and Young's moduli, in a hybrid", "method": {"name": "small strains in a hybrid, starting from the crystal as relaxed in r²SCAN0", "program": "dft", "run_in": "r²SCAN0", "as_run": ["The DFT code strained the relaxed crystal in r²SCAN0. Its stresses are corrected for a coarse k-mesh by runs of r²SCAN."], "in_general": "The crystal is strained slightly along each independent direction, in the hybrid that relaxed it and its own magnetic order. Each cell's atoms are relaxed on a coarse k-mesh, and r²SCAN's change of stress on a fine one corrects for that, except in a magnetic or correlated insulator, or where a strain nearly closes r²SCAN's gap. The moduli are Hill's means at 0 K. The DFT code relaxes the crystal and each strained cell's atoms, and gives the stresses. Our own scripts combine them and fit the constants."}, "notes": ["The DFT code strained the relaxed crystal in r²SCAN0. Its stresses are corrected for a coarse k-mesh by runs of r²SCAN."], "structure": {"cell": {"a": 7.616, "b": 4.152, "c": 15.913}, "sites": [["La", "4c", 0.1469, 0.25, 0.2042], ["La", "4c", 0.2644, 0.25, 0.9556], ["S", "4c", 0.0116, 0.25, 0.3907], ["S", "4c", 0.1456, 0.25, 0.7805], ["S", "4c", 0.3718, 0.25, 0.567]], "relaxed_in": "r²SCAN0", "starting_structure": "a measured one from the Crystallography Open Database"}, "values": {"bulk_modulus_in_GPa": 77, "shear_modulus_in_GPa": 37, "Young's_modulus_in_GPa": 95}, "notes_on_the_results": {"notes": ["Elastic constants in GPa (atoms relaxed under strains of about 1%, x along a and y in the plane of a and b): C₁₁ = 107, C₁₂ = 55.7, C₁₃ = 55.3, C₂₂ = 146, C₂₃ = 50.9, C₃₃ = 117, C₄₄ = 36.7, C₅₅ = 38.6, C₆₆ = 41.8.", "A polycrystal, by Hill's mean: bulk modulus 76.6 GPa, shear modulus 36.8 GPa, Young's modulus 95.1 GPa, Poisson's ratio 0.29.", "Held at r²SCAN0's lattice and not its own, and with its atoms relaxed, r²SCAN gives a bulk modulus of 75.2 GPa and a shear modulus of 35.2 GPa."]}, "run_times": {"this_calculation": ["r²SCAN relaxation in a fixed cell for the elastic constants, 7 runs (20 atoms, 48 k-points): from 12 s to 26 s (both of those: 4 steps) on 16 vCPUs, summing to 2.2 min.", "r²SCAN0 relaxation in a fixed cell for the elastic constants, 6 runs (20 atoms, 8 k-points): from 21 s to 35 s (both of those: 3 steps) on 16 vCPUs (AMD EPYC), summing to 2.7 min.", "r²SCAN single point for the elastic constants, 12 runs (20 atoms): from 7 s (8 k-points) to 52 s (48 k-points) on 4 vCPUs (AMD EPYC), summing to 4.3 min.", "Together these used 96 vCPU-minutes."]}}